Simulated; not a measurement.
{"formula": "Sr3CrP3", "space_group": "Cmce", "property": "relaxed structure and formation energy", "method": {"name": "r²SCAN+rVV10", "program": "dft"}, "notes": ["A learned potential took the relaxation's first steps, and DFT finished it. No distortion of lower symmetry was looked for, except any that an order of spins or orbitals brings, so the crystal may be unstable against one.", "The hull is built from a list of measured and predicted phases of these elements, in the same method. Most of those were relaxed by a learned potential and then loosely by DFT, which in a few left the potential's cell as it was.", "In our tests the cohesive energies of 22 transition metals missed by 0.4 eV per atom on average, and a compound carries its elements' errors in proportion.", "A label such as Sr1 counts that element's sites, in the structure's order.", "Our list of phases has no other structure of this formula, so none was compared.", "r²SCAN puts the magnetic metals Cr, Fe and Co too low in energy beside many of their compounds, so one that has been made can seem unstable, most of all where that element is among its competing phases. In our tests, the formation energies of CoSb, Co₂P, Zr₂Co, HfCo₂, FeGe, FeSi and Cr₃Si lay about 0.1 to 0.2 eV per atom above measured ones, but those of Pt's alloys with Cr or Fe (CrPt₃, FePt, FePt₃ and Fe₃Pt) lay about as far below.", "r²SCAN+rVV10 can choose the wrong magnetic order, or give one to a crystal that really has none."], "caution": "Some of these results are doubtful; see the notes after them.", "values": {"formation_energy_eV_per_atom": -1.086, "energy_above_hull_meV_per_atom": 23, "cohesive_energy_eV_per_atom": 3.97, "band_gap_eV": 0.28, "gap_is_direct": false, "least_direct_gap_eV": 0.42, "density_g_per_cm3": 3.66, "volume_Å3_per_atom": 26.42, "magnetic_order": "ferromagnetic", "kind_of_order_is_decided_in_this_method": true, "net_moment_μB_per_formula_unit": 3.0, "dimensions_of_bonding": 3, "is_polar": false, "nearest_neighbours_Å": {"Cr–P": 2.34, "Sr–P": 3.0}, "neighbours": {"Sr1": "5 P at 3.00 to 3.23 Å [1 more P at 3.59 Å]", "Sr2": "6 P at 3.10 to 3.42 Å and 1 Cr at 3.16 Å [SrP₆ octahedron, uneven bonds, angles 72 to 100°]", "Cr": "4 P (2 at 2.34 and 2 at 2.38 Å) and 1 Cr at 3.01 Å [CrP₄ tetrahedron, angles 100 to 113°]", "P1": "2 Cr at 2.34 Å (80° apart) and 5 Sr at 3.00 to 3.42 Å", "P2": "1 Cr at 2.38 Å and 6 Sr at 3.10 to 3.28 Å"}, "shortest_distances_of_other_pairs_Å": {"Sr–Sr": 3.93}, "lowest_mixture_of_other_formulas": [{"formula": "Sr5P4", "space_group": "Cmce", "share_of_atoms": 0.771, "formation_energy_eV_per_atom": -1.302, "structure_is_by_analogy": true}, {"formula": "Cr2P", "space_group": "Imm2", "share_of_atoms": 0.129, "formation_energy_eV_per_atom": -0.415, "structure_is_from": "the Materials Project"}, {"formula": "Cr4P3", "space_group": "C2/m", "share_of_atoms": 0.1, "formation_energy_eV_per_atom": -0.51, "structure_is_by_analogy": true}], "energy_above_that_mixture_meV_per_atom": 23}, "structure": {"cell": {"a": 18.713, "b": 6.414, "c": 12.326}, "sites": [["Sr", "8f", 0, 0.1627, 0.1576], ["Sr", "16g", 0.1777, 0.1861, 0.8688], ["Cr", "8d", 0.4195, 0, 0], ["P", "8f", 0, 0.2099, 0.4038], ["P", "16g", 0.1567, 0.1935, 0.6177]], "relaxed_in": "r²SCAN+rVV10", "before_relaxation": {"source": "a calculated one from the Alexandria database", "space_group": "Cmce", "cell": {"a": 18.79, "b": 6.451, "c": 12.362}, "sites": [["Sr", "8f", 0, 0.1627, 0.1579], ["Sr", "16g", 0.1778, 0.1866, 0.8688], ["Cr", "8d", 0.42, 0, 0], ["P", "8f", 0, 0.2112, 0.4055], ["P", "16g", 0.1561, 0.1914, 0.617]]}}, "notes_on_the_results": {"notes": ["Through its 5 P, Sr1 shares edges with 7 Sr and 2 Cr, and corners with 8 Sr (Sr–P–Sr 81 to 171°) and 4 Cr. Through its 6 P, Sr2 shares a face with 1 Cr, edges with 11 Sr, and corners with 7 Sr (Sr–P–Sr 113 to 165°) and 4 Cr. Through its 4 P, Cr shares faces with 2 Sr, edges with 2 Sr and 1 Cr, and corners with 12 Sr.", "The formation energy is relative to fcc Sr (ferromagnetic in r²SCAN+rVV10, unlike the real metal; the moments lower that metal by about 8 meV per Sr atom), antiferromagnetic bcc Cr and black P (measured enthalpies usually start from red P or else from white P, which lies higher).", "The band gap is indirect, from the zone-boundary point k = (1, 0, 0) to the zone-boundary point k = (0.5, 0.5, 0.5). Both edges of the gap belong to the majority spin. The least direct gap within one spin lies at the zone-boundary point k = (0.5, 0.5, 0.5). Here k is in the reciprocal axes of the conventional cell.", "Calculated moments can open a gap as narrow as this crystal's in one that is really a metal, as r²SCAN's do in TaSe₂, though a real gap may also be wider."], "on_the_method": {"known_error": "On compounds with a large volume per atom in our tests, it missed measured formation enthalpies by 0.06 eV per atom and volumes by 1.7% on average. Its competing phases and elements may have used any of our builds. Put on one zero, their energies agreed within 0.13 meV per atom in nine of ten, but about one magnetic run in fifty ended in another state."}}, "run_times": {"relaxation_and_ground_state": ["The learned potential PET-OMat, first guess at the structure, which DFT may not use (28 atoms): 7 s on 4 vCPUs (Intel Xeon).", "r²SCAN+rVV10 single point, 21 runs: from 14 s (28 atoms, 12 k-points, spin-polarised) to 1.9 min (56 atoms, 24 k-points, spin-polarised) on 16 vCPUs, summing to 15 min.", "r²SCAN+rVV10 relaxation (28 atoms, 45 k-points, spin-polarised, 5 steps): 45 s on 16 vCPUs (Intel Xeon).", "r²SCAN+rVV10 single point with band energies, 2 runs (28 atoms, 48 k-points, spin-polarised): 55 s (bands at 26 k-points) and 59 s (bands at 49 k-points) on 16 vCPUs (Intel Xeon).", "Together these used 4.7 vCPU-hours."]}}